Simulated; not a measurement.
{"formula": "Y3Pt4Zn2", "space_group": "C2/m", "property": "plasma frequency and Fermi velocity", "method": {"name": "r²SCAN", "program": "The DFT code and BoltzTraP2 26.3.1", "known_error": "In our tests on 28 metals, its plasma frequencies missed the measured ones by 13% in the median and were mostly too high, most of all in the magnets Fe and FeSn, at 1.7 and 2.6 times the measured."}, "notes": ["BoltzTraP2 interpolated the bands from 2480 irreducible k-points. The sums over the Fermi surface are at 300 K, without spin–orbit coupling. The plasma frequency is Drude's, unscreened. All electrons are taken to have one mean free path λ, which isn't calculated. Correlations that make electrons heavier are left out."], "values": {"plasma_frequency_eV": 3.87, "rms_fermi_velocity_1e5_m_per_s": 4.62, "resistivity_times_mean_free_path_1e-16_ohm_m2": 16.5, "lowest_plasma_frequency_eV": 3.23, "highest_plasma_frequency_eV": 4.49, "resistivity_times_mean_free_path_along_best_axis_1e-16_ohm_m2": 12.4, "resistivity_times_mean_free_path_along_worst_axis_1e-16_ohm_m2": 23.3}, "structure": {"cell": {"a": 10.989, "b": 4.199, "c": 8.633, "beta": 115.91}, "sites": [["Y", "2a", 0, 0, 0], ["Y", "4i", 0.3611, 0, 0.3045], ["Pt", "4i", 0.0797, 0, 0.4124], ["Pt", "4i", 0.2912, 0, 0.9316], ["Zn", "4i", 0.3356, 0, 0.6686]], "relaxed_in": "r²SCAN", "starting_structure": "a calculated one from the Alexandria database"}, "ground_state": {"method": "r²SCAN", "program": "dft", "energy_above_hull_meV_per_atom": 47, "magnetic_order": "none"}, "notes_on_the_results": {"notes": ["The plasma frequency is 4.49 eV along b, 3.79 at 9° from [10−1] and 3.23 at 6° from [101], with a root mean square of 3.87. On their own k-mesh, these sums have 0.54 states per eV and atom at the Fermi level.", "The resistivity times λ is 12.4 × 10⁻¹⁶ Ω m² along b, 17.0 at 13° from [10−1] and 23.3 at 2° from [101], with a harmonic mean of 16.5."]}, "run_times": {"this_property": ["r²SCAN single point with band energies, 8 runs (9 atoms, 240 k-points): from 8 s (bands at 128 k-points) to 33 s (bands at 1,240 k-points) on 16 vCPUs (AMD EPYC), summing to 2.6 min.", "BoltzTraP2, band interpolation and Boltzmann transport, 4 runs (9 atoms, 6 bands): from 4 s (128 irreducible k-points) to 33 s (2,480 irreducible k-points) on 4 vCPUs (AMD EPYC), summing to 50 s.", "Together these used 45 vCPU-minutes."]}}